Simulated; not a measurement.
{"step": "RuCp2* → Ru(Cp)* + (Cp)*", "covered_by": "CO*, 12 in the cell, or 7.5 a nm²", "abbreviations": {"Cp": "cyclopentadienyl, C5H5"}, "face": "Ru(0001)", "about": "Part of a network of reactions for the thermal atomic layer deposition of Ru on itself. The slab was cut from the crystal at rev-vdW-DF2's lattice (a = 2.711, c = 4.276 Å), and is 6.4 Å thick, with its lowest 50% of atoms held. In rev-vdW-DF2's tests of this slab with Cl, CO and an adatom, a finer k-mesh than the energies' moved an energy of adsorption by up to 0.01 eV (0.5%), a wider cell (where the site was the same) by 0.01 eV (0.6%), and more held layers by 0.07 eV (3.3%), where the percentages are of those energies' mean size.", "method": "Plane-wave PAW DFT in our DFT code. rev-vdW-DF2 made the structures and vibrations, from starts that learned potentials proposed, and r²SCAN+rVV10, optB88-vdW and RPBE are single points on those structures. optB88-vdW is close kin to rev-vdW-DF2, so their agreement shows little. RPBE has no dispersion, so it binds large fragments too weakly, to the slab and to each other. A star marks what is adsorbed. Energies are electronic, with no zero-point energy unless they say so. PET-MAD ran with D3 dispersion. The slab is Ru100, with its lowest 50 atoms held, in a cell of 1.59 nm² by 27.5 Å, with a dipole correction. Its k-mesh is 2×2 shifted for structures and 3×3 shifted for energies, which are extrapolated from a Gaussian smearing of 0.2 eV. Each energy had a search for lower electronic states. rev-vdW-DF2's also tested for a magnet, and the other methods have spin only where it found one. In a bond or a structure the slab's atoms are marked (s) and the layer's (l), and z is from the slab's highest atom under the layer alone. Atoms count as bonded within 1.22 times the sum of their covalent radii plus 0.1 Å, and hollows of different stacking aren't told apart. Wavenumbers are with the slab held still, so by the reduced mass the stretch of a bond to one of its atoms is too low, by up to about half where that atom is much the lighter. The layer is held still too, so the stretch of a heavy atom's bond to one of its light atoms can be several times too low. The layer's copies are spectators, and whatever the equation names is added to them. Every structure has that same count, which stay whole on the slab but are arranged anew, and its energy is taken against the layer alone, as its own search arranged it, which needn't be the lowest way. What is added can squeeze the spectators into the rest of a small cell, which can cost more than on a wide face at this coverage. Only a metal atom that is added, bare or in a complex, may bond to spectators, and not if one of its ligands is their like. Any other bond to one counts as another species, and so as another step. Whether such a layer would form, or last at a process's temperature, isn't tested here. Each reactant and product is at its lowest found, in a cell of its own with the whole layer. But RuCp2* was sought by landing the free molecule, so a lower form may lie behind a barrier. A path may pass through such a form, and the values still count from the given one.", "the_layer_alone_in_rev-vdW-DF2": {"copies_by_their_bonds": {"C to 1 Ru": 9, "C to 3 Ru": 3}}, "search": "The learned potential PET-MAD began 64 scans, tried tops in 64 further arrangements of the spectators, and refined the lowest. DFT tried 3 of its lowest paths, and a lower one may exist. Moves between sites, of the spectators too, are taken to be faster than the step.", "known_errors": ["Against 15 barriers of small molecules on Ru, Rh, Ir and NiAl, derived from measurements (three are those of functionals that match molecular beams, one of them RPBE), the mean absolute error was 0.41 eV (46% of the mean size) in rev-vdW-DF2, 0.50 (55%) in r²SCAN+rVV10, 0.35 (39%) in optB88-vdW and 0.16 (18%) in RPBE. On average rev-vdW-DF2 put the 7 from the gas 0.56 eV (77%) too low, the 5 splittings on the surface 0.29 eV (31%) too low and the 3 recombinations 0.28 eV (22%) too high. In rev-vdW-DF2, 29 differences between them of over 0.2 eV (0.87 on average) were 58% off, and 86% had the right sign. So rev-vdW-DF2 missed our pass mark (0.2 eV and 25%, with differences under 50% off and 85% right in sign). RPBE met it. Trends between faces are barely tested. No measured case had a halogen, a precursor or a large ligand, or was on Mo or a silicide.", "In all 26 whole reactions that were checked against tabulated enthalpies (of metal halides, carbonyls and RuO₄), all four methods put the way from the gaseous precursor to the film too far uphill, by a mean 1.6 to 1.9 eV a molecule (47% to 57% of the mean size). Their spread doesn't show this error, and how it's shared among the steps is unknown.", "That check is of clean faces. Among spectators only two values were checked, water's binding among O on Ru and CO's barrier to burning among O on Rh (with 0.44 of a layer, against the measured 0.5), and the mean absolute error was 0.18 eV (20% of the mean size) in rev-vdW-DF2, 0.33 (37%) in r²SCAN+rVV10, 0.18 (21%) in optB88-vdW and 0.27 (30%) in RPBE. These are too few for a pass.", "A lower arrangement may exist. A fragment that is no step's reactant has seldom had such a start.", "Of 161 random states and tops on covered faces, a search twice as long from another seed found one lower by over 0.1 eV for 29 (18%), by 1.12 eV at most, and only a higher one for 25. It found one for 1 of the 2 that had none.", "In 14 random cases with no spin in the narrower cells, VASP's r²SCAN+rVV10 gave the saddles' heights over their two ends within 0.008 eV of this program's on average (1.0% of their mean size), and 0.04 eV at worst."], "outcome": "The top is a saddle that was converged on DFT's forces, with a negative curvature along its mode. DFT relaxations from its two sides gave the structures before and after it. Those could stop at 0.05 eV/Å, so either may be a shelf and no true minimum. It's the highest point of a path of several stages, not all of which DFT followed. The reactants are still whole on both sides of this saddle, so it only changes how they're bound. A further search went on from there towards the products, and its top lies 0.56 eV lower in rev-vdW-DF2.", "top_above_the_reactants_eV": {"covered": {"rev-vdW-DF2": 1.19, "r²SCAN+rVV10": 1.18, "optB88-vdW": 1.15, "RPBE": 1.24, "range": "0.09 eV, 8% of their mean size (0.04 eV without RPBE)"}, "clean": {"rev-vdW-DF2": 1.19, "r²SCAN+rVV10": 1.26, "optB88-vdW": 1.21, "RPBE": 1.25}}, "top_above_the_free_molecule_eV": {"covered": {"rev-vdW-DF2": -0.36, "r²SCAN+rVV10": -0.63, "optB88-vdW": -0.26, "RPBE": 2.4, "range": "3.03 eV, 332% of their mean size (0.37 eV without RPBE)", "signs": "differ, but only by RPBE's"}, "clean": {"rev-vdW-DF2": 0.08, "r²SCAN+rVV10": -0.18, "optB88-vdW": 0.15, "RPBE": 1.78}}, "rise_of_the_top_from_the_clean_face_eV": {"rev-vdW-DF2": -0.44, "r²SCAN+rVV10": -0.46, "optB88-vdW": -0.4, "RPBE": 0.62, "range": "1.08 eV, 225% of their mean size (0.06 eV without RPBE)", "signs": "differ, but only by RPBE's"}, "rates": {"about": "By transition-state theory, at kT/h over the highest in free energy of the top and the two sides, with no tunnelling, diffusion or count of equivalent paths. Where two fragments meet, a constant is per site, and is to be multiplied by both coverages. The adsorbate's atoms vibrate harmonically on a rigid slab, with imaginary modes and those under 50 cm⁻¹ raised to that, which understates the entropy of what is loosely bound. They leave out the layer's own vibrations and the entropy of its arrangements. The products apart have no energy here, so no rise to them is counted.", "°C": [200, 300, 400], "forward": {"rev-vdW-DF2_zero_point_change_to_the_top_eV": -0.06, "rev-vdW-DF2_prefactor_over_the_top_at_300_°C_per_s": "3.9e+12", "log10_rate_constant_per_s": {"rev-vdW-DF2": [0.5, 2.7, 4.2], "r²SCAN+rVV10": [0.7, 2.8, 4.3], "optB88-vdW": [0.9, 3.0, 4.4], "RPBE": [0.0, 2.2, 3.8], "range": [0.9, 0.8, 0.6], "range_without_RPBE": [0.4, 0.3, 0.2]}}, "from_the_gas": {"about": "Of an ideal gas that is trapped at every collision, and then either leaves or takes this step, on 15 sites a nm². It assumes a free way to where the path begins, which may be a ready hole in the layer, so the real chance may be orders of magnitude lower.", "collisions_per_site_and_s_at_10_Pa": [5300.0, 4800.0, 4500.0], "log10_chance_per_collision_if_the_way_in_is_free": {"rev-vdW-DF2": [-0.4, -0.8, -1.2], "r²SCAN+rVV10": [0.0, 0.0, -0.1], "optB88-vdW": [-1.3, -1.7, -1.9], "RPBE": [-29.5, -25.0, -21.8], "range": [29.5, 25.0, 21.7], "range_without_RPBE": [1.3, 1.7, 1.8]}}}, "in_rev-vdW-DF2": {"apart": {"RuCp2*": "C to 1 Ru (×3)"}, "along_the_path": {"before": {"eV_against_the_top_on_the_structures_mesh": -1.16, "parting_Ru1–C14_Å": 2.2, "bonded": "C to 1 Ru (×3)"}, "top": {"eV_against_the_top_on_the_structures_mesh": 0.0, "parting_Ru1–C14_Å": 2.19, "bonded": "C to 1 Ru (×5)"}, "after": {"eV_against_the_top_on_the_structures_mesh": -0.77, "parting_Ru1–C14_Å": 2.35, "bonded": "C to 1 Ru (×5); Ru to a spectator's O"}}, "at_the_top": {"bonds_to_the_slab_Å": {"C12–Ru(s)": [2.3], "C14–Ru(s)": [2.31], "C16–Ru(s)": [2.16], "C18–Ru(s)": [2.49], "C20–Ru(s)": [2.21]}, "own_bonds_Å": {"Ru1–C2": 2.12, "Ru1–C4": 2.11, "C2–C4": 1.44, "Ru1–C6": 2.12, "C4–C6": 1.44, "Ru1–C8": 2.12, "C6–C8": 1.44, "Ru1–C10": 2.11, "C2–C10": 1.44, "C8–C10": 1.44, "Ru1–C14": 2.19, "C12–C14": 1.46, "Ru1–C16": 2.36, "C14–C16": 1.49, "C16–C18": 1.46, "C12–C20": 1.48, "C18–C20": 1.44}, "bader_charge_e": 0.35, "bader_charges_e": {"Ru1": 0.66, "C2": -0.08, "C4": -0.08, "C6": -0.08, "C8": -0.07, "C10": -0.07, "C12": -0.14, "C14": -0.28, "C16": -0.25, "C18": -0.12, "C20": -0.11}, "work_function_eV": {"the_layer_alone": 6.45, "with_it": 4.98}, "wavenumbers_cm-1": "82i 17 31 45 73 84 134 148 169 244 285 413 426 435 444 542 553 558 580 674 704 750 754 783 800 804 823 832 836 848 880 885 889 915 943 979 980 986 1019 1037 1039 1041 1093 1204 1238 1249 1264 1315 1335 1336 1338 1382 1390 2845 2986 3064 3107 3124 3127 3131 3140 3145 3152", "to_the_nearest_spectators_Å": ["H21–O(l) 2.27", "H17–O(l) 2.28", "H15–C(l) 2.49"], "structure_Å": "Ru1 0.00 0.00 4.09; C2 1.10 -0.45 5.84; H3 2.18 -0.59 5.86; C4 0.41 0.81 5.99; H5 0.87 1.78 6.15; C6 -1.00 0.56 5.87; H7 -1.79 1.31 5.91; C8 -1.19 -0.84 5.63; H9 -2.13 -1.34 5.42; C10 0.12 -1.46 5.60; H11 0.32 -2.50 5.36; C12 1.43 1.50 2.13; H13 2.42 1.51 2.58; C14 0.60 0.32 2.01; H15 0.93 -0.72 2.26; C16 -0.83 0.76 2.01; H17 -1.67 0.15 2.39; C18 -0.81 2.21 2.04; H19 -1.67 2.80 2.36; C20 0.55 2.68 2.10; H21 0.83 3.62 2.58; Ru(s) 1.61 0.72 -0.02; Ru(s) -1.10 0.72 -0.14; Ru(s) 0.24 3.03 -0.06; O(l) 2.88 4.60 2.60; O(l) -3.77 -0.71 2.55; C(l) 3.32 -1.21 1.77"}}, "notes": ["On the clean face, the saddle's mode hardly changes the reacting Ru–C distance, so it's mainly another motion, such as a turn, a slide or an approach to the slab.", "In RPBE the reactant lies above the free molecule at this structure, so barriers and rates from that state mean little there."], "doubts": ["The barrier to getting through the layer from the gas has no estimate here, and may be what limits this step."], "run_times": ["a search for a fragment's layers with the learned potential PET-MAD (162 atoms): 6,387 s on 16 vCPUs (Intel Xeon).", "anneals by molecular dynamics, and relaxations with a learned potential, and not DFT (124 atoms): 108 s on one shared H100.", "relaxations with a learned potential, and not DFT (124 atoms): 2 s on one shared H100.", "rev-vdW-DF2 relaxation of a slab in our DFT code, 4 runs (124 atoms): 232 to 694 s each on 16 vCPUs (AMD EPYC).", "rev-vdW-DF2 single point on a slab in our DFT code, with a search for lower electronic states, 3 runs (124 atoms): 91 to 3,045 s each on 16 vCPUs (AMD EPYC, Intel Xeon).", "a search for a fragment's poses with the learned potential PET-MAD (121 atoms): 428 s on 16 vCPUs (AMD EPYC).", "a search for a step's saddles with the learned potential PET-MAD, 3 runs (121 to 145 atoms): 6,174 to 10,746 s each on 16 vCPUs (AMD EPYC, Intel Xeon).", "a search for a fragment's poses among spectators with the learned potential PET-MAD (145 atoms): 729 s on 16 vCPUs (Intel Xeon).", "rev-vdW-DF2 search for a saddle and its ends in our DFT code, with the learned potential PET-MAD choosing the steps, 2 runs (145 atoms): 3,722 to 9,451 s each on 16 vCPUs (AMD EPYC).", "r²SCAN+rVV10 single point on a slab in our DFT code, with a search for lower electronic states, 2 runs (124 to 145 atoms): 452 to 1,275 s each on 16 vCPUs (AMD EPYC, Intel Xeon).", "optB88-vdW single point on a slab in our DFT code, with a search for lower electronic states, 2 runs (124 to 145 atoms): 185 to 215 s each on 16 vCPUs (AMD EPYC, Intel Xeon).", "RPBE single point on a slab in our DFT code, with a search for lower electronic states, 2 runs (124 to 145 atoms): 228 to 282 s each on 16 vCPUs (Intel Xeon).", "a run of our DFT code that needed more memory (145 atoms): 284 s on 16 vCPUs (AMD EPYC).", "rev-vdW-DF2 single point on a slab in our DFT code, with a search for lower electronic states (145 atoms): 1,089 s on 32 vCPUs (Intel Xeon).", "rev-vdW-DF2 force constants of an adsorbate by finite differences in our DFT code, 4 runs (145 atoms): 2,155 to 2,368 s each on 16 vCPUs (Intel Xeon)."]}